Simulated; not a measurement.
{"material": "amorphous Sn₇₀Si₁₆Zn₁₄ oxide", "nominal_atomic_percent": {"O": 65.03, "Si": 5.59, "Sn": 24.48, "Zn": 4.9}, "how_its_cells_were_made": "The learned potential PET-MAD-S 1.6 cooled 6 melts of about 101 atoms (starting temperature 3200 to 3700 K) at 69 to 81 K/ps, with its pressure corrected to DFT's, to 45% of their starting temperature, and then to 300 K in a few ps. VASP, in r²SCAN+rVV10 without spin, then relaxed each glass's atoms and volume at 0 K. Springs kept the hot anions from pairing. So fast a quench leaves more disorder than a real glass has, and the composition may really crystallise or unmix.", "cell": "Number 4 of 6. One cell's values scatter about the glass's.", "atoms_in_the_cell": {"O": 67, "Si": 6, "Sn": 25, "Zn": 5}, "structure": {"method": "A learned potential's quench, last relaxed in r²SCAN+rVV10 by our DFT code.", "cubic_cell_side_angstrom": 10.846, "positions_angstrom": {"O": [[7.32, 8.39, 2.46], [5.59, 6.65, 0.36], [0.43, 5.61, 7.76], [3.64, 4.35, 3.72], [10.22, 3.1, 8.99], [1.91, 2.94, 9.38], [4.55, 8.62, 8.15], [5.98, 4.93, 2.35], [0.85, 8.93, 9.8], [7.91, 5.21, 9.72], [4.46, 7.38, 5.82], [2.8, 4.16, 6.94], [1.36, 4.63, 1.02], [10.31, 5.51, 3.28], [2.53, 0.08, 9.14], [0.44, 3.14, 6.0], [4.41, 9.43, 0.76], [6.73, 6.61, 4.3], [2.16, 1.91, 0.89], [1.68, 9.8, 1.7], [4.56, 1.74, 8.1], [1.83, 5.7, 4.82], [9.75, 7.49, 8.46], [4.86, 1.13, 0.11], [9.97, 3.32, 0.87], [6.37, 4.26, 7.89], [5.1, 9.62, 3.83], [3.22, 0.28, 3.27], [8.49, 9.56, 7.7], [5.44, 4.51, 5.51], [6.96, 7.62, 9.44], [9.34, 0.96, 5.85], [8.67, 10.7, 2.5], [7.12, 2.44, 2.31], [10.74, 0.55, 9.38], [10.58, 6.49, 10.68], [1.59, 2.67, 3.32], [6.87, 10.44, 0.79], [4.4, 7.21, 2.74], [3.55, 2.23, 5.49], [2.28, 7.75, 7.39], [3.62, 5.3, 1.24], [4.67, 2.6, 2.2], [7.82, 2.39, 10.67], [10.64, 0.89, 1.18], [4.42, 6.05, 8.14], [5.79, 10.38, 9.32], [8.73, 4.02, 6.88], [7.11, 7.32, 6.83], [0.53, 10.18, 7.39], [2.34, 8.38, 4.13], [7.79, 3.98, 4.46], [9.04, 8.9, 0.45], [0.55, 10.69, 4.32], [7.88, 1.56, 8.13], [8.48, 6.17, 1.4], [6.02, 1.74, 4.83], [5.12, 3.92, 10.26], [9.82, 2.16, 3.53], [9.07, 6.28, 5.36], [2.38, 6.49, 10.08], [6.0, 9.96, 6.33], [10.2, 8.13, 2.9], [1.66, 7.09, 1.82], [8.33, 8.87, 4.91], [3.24, 10.41, 6.16], [0.14, 8.1, 5.62]], "Si": [[7.97, 9.55, 1.56], [5.05, 6.09, 1.73], [1.09, 10.3, 8.96], [2.22, 6.03, 0.74], [3.88, 7.38, 7.37], [5.43, 10.44, 0.06]], "Sn": [[10.23, 5.18, 1.35], [1.56, 9.53, 5.67], [5.85, 5.67, 9.49], [6.02, 2.69, 0.64], [2.91, 3.46, 2.0], [0.98, 3.81, 7.86], [9.18, 7.9, 6.56], [1.31, 0.71, 2.64], [4.67, 3.29, 6.96], [8.9, 1.8, 1.82], [2.17, 3.67, 5.01], [5.88, 3.43, 3.73], [3.5, 9.16, 2.52], [9.4, 0.45, 7.75], [0.92, 7.12, 8.86], [6.21, 8.44, 5.01], [8.68, 7.1, 10.26], [4.49, 0.48, 4.85], [0.77, 7.05, 3.85], [9.32, 2.9, 5.27], [0.44, 2.22, 10.58], [8.17, 3.39, 8.82], [6.54, 9.03, 8.08], [7.31, 5.32, 5.98], [8.52, 7.01, 3.34]], "Zn": [[3.48, 1.82, 9.74], [0.2, 8.72, 1.07], [4.1, 10.62, 7.95], [9.41, 10.45, 4.33], [3.73, 6.26, 4.43]]}}, "density": {"method": "The volume that VASP's r²SCAN+rVV10 gave after the learned potential's quench.", "known_error": "It was 4% from the measured density (root mean square) in 45 oxide glasses and dense films.", "g_per_cm3": 5.9}, "thermal_conductivity": {"method": "Calculated by the harmonic theory of Allen and Feldman, in r²SCAN+rVV10 without spin, by our plane-wave PAW DFT code. That relaxed the cell's atoms again at its volume, to 0.003 eV/Å, and found its force constants by perturbation theory, at 500 eV and Γ. They were interpolated to 4×4×4 wavevectors, with the long-ranged forces of the Born charges. A mode's diffusivity sums its couplings to the others by the heat flux, and we gave that sum's delta function a Gaussian's standard deviation of 1.1 meV, which is four spacings of the lower half of the modes. The modes have Bose–Einstein statistics, and the structure is frozen at every temperature. Anharmonicity, the long free paths of sound waves, any electrons' heat and a film's interfaces are left out.", "known_error": "It usually reads low, and it failed its check on films. For about 55 bulk oxide glasses at room temperature, it gave a median 0.8 of the measured value, and 0.65 to 1.1 for eight in ten. About a quarter of those were measured as diffusivities, which we multiplied by our own heat capacities. For 19 oxide and nitride films the median was 0.8 too, but that range was 0.5 to 1.6, and it predicted the changes between one laboratory's films no better than assuming none. In–Zn and In–Ga–Zn oxides read 0.45 to 0.75, and no oxide of Hf or Zr could be checked. Other temperatures are nearly unchecked, and the cold values can be much lower still, as Si₃N₄'s was at 100 K.", "at_300_k_w_per_m_k": 0.757, "along_x_y_and_z_at_300_k_w_per_m_k": [0.771, 0.705, 0.795], "by_temperature_w_per_m_k": {"100 K": 0.41, "150 K": 0.547, "200 K": 0.643, "250 K": 0.71, "300 K": 0.757, "400 K": 0.815, "500 K": 0.847, "600 K": 0.867}}, "dielectric_response": {"method": "Perturbation theory in r²SCAN+rVV10 by our DFT code, on a shifted 2×2×2 mesh, with the ions' part from the harmonic modes at Γ. One soft mode can dominate that part in a cell.", "known_error": "These weren't themselves checked against measurements. In 356 oxide cells both constants were a median 2% above those of a method in VASP, whose static constant erred by about 25% against measured oxides. That one was 1.6 to 1.8 times too high for five of nine films with much La or Zr, and only 0.4 to 0.6 of the four highest measured constants, those of Nb₂O₅, SrTa₂O₆, LaLuO₃ and a bismuth borate.", "electronic_dielectric_constant": 3.95, "static_dielectric_constant": 14.5, "mean_born_charges_e": {"O": -1.99, "Si": 3.41, "Sn": 4.05, "Zn": 2.35}}, "run_times": ["r²SCAN+rVV10 relaxation, perturbation theory with a field and Allen–Feldman sums in our DFT code (103 atoms): 541 s on 16 vCPUs (AMD EPYC)."]}